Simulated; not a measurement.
{"formula": "Y2Ir2In3", "space_group": "C2/m", "property": "plasma frequency and Fermi velocity", "method": {"name": "r²SCAN", "program": "The DFT code and BoltzTraP2 26.3.1", "known_error": "In our tests on 28 metals, its plasma frequencies missed the measured ones by 13% in the median and were mostly too high, most of all in the magnets Fe and FeSn, at 1.7 and 2.6 times the measured."}, "notes": ["BoltzTraP2 interpolated the bands from 1016 irreducible k-points. The sums over the Fermi surface are at 300 K, without spin–orbit coupling. The plasma frequency is Drude's, unscreened. All electrons are taken to have one mean free path λ, which isn't calculated. Correlations that make electrons heavier are left out."], "values": {"plasma_frequency_eV": 3.83, "rms_fermi_velocity_1e5_m_per_s": 5.15, "resistivity_times_mean_free_path_1e-16_ohm_m2": 19.0, "lowest_plasma_frequency_eV": 3.33, "highest_plasma_frequency_eV": 4.09, "resistivity_times_mean_free_path_along_best_axis_1e-16_ohm_m2": 16.1, "resistivity_times_mean_free_path_along_worst_axis_1e-16_ohm_m2": 24.1}, "structure": {"cell": {"a": 10.176, "b": 4.368, "c": 7.359, "beta": 111.79}, "sites": [["Y", "4i", 0.3483, 0, 0.2072], ["Ir", "4i", 0.3553, 0, 0.8061], ["In", "2a", 0, 0, 0], ["In", "4i", 0.1319, 0, 0.4492]], "relaxed_in": "r²SCAN", "starting_structure": "a calculated one from the Alexandria database"}, "ground_state": {"method": "r²SCAN", "program": "dft", "energy_above_hull_meV_per_atom": 17, "magnetic_order": "none"}, "notes_on_the_results": {"notes": ["The plasma frequency is 4.09 eV along b, 4.02 along c and 3.33 normal to the bc plane, with a root mean square of 3.83. On their own k-mesh, these sums have 0.46 states per eV and atom at the Fermi level.", "The resistivity times λ is 16.1 × 10⁻¹⁶ Ω m² at 7° from c, 18.4 along b and 24.1 at 7° from the normal to the bc plane, with a harmonic mean of 19.0."]}, "run_times": {"this_property": ["r²SCAN single point with band energies, 5 runs (7 atoms, 288 k-points): from 6 s (bands at 137 k-points) to 19 s (bands at 1,016 k-points) on 16 vCPUs (AMD EPYC), summing to 54 s.", "BoltzTraP2, band interpolation and Boltzmann transport, 3 runs (7 atoms): from 5 s (4 bands, 137 irreducible k-points) to 10 s (5 bands, 1,016 irreducible k-points) on 4 vCPUs (AMD EPYC), summing to 22 s.", "Together these used 16 vCPU-minutes."]}}